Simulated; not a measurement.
{"formula": "Ba2Au5Ga", "space_group": "I4mm", "property": "orbital make-up of the electronic states", "method": {"name": "r²SCAN, with Löwdin's projections of the states", "program": "our DFT code", "known_error": "In our tests on 61 crystals, our DFT code and VASP agreed within 0.05 eV on a centre and 1 point on a share nine times in ten, but another choice of orbitals often changes a share by 10 to 60% of itself, and typically moves a centre by 0.1 eV, or by 0.3 for an early metal's d and 0.7 for a metal's p."}, "notes": ["Our DFT code projects the states on free atoms' orbitals, made orthogonal by Löwdin's method, and our own script averages over energy, so counts and shares are approximate.", "A shell's centre is the mean energy of the middle 80% of its filled states, over all its element's atoms, and its marks are the means around their 10% and 90% points. Its count includes its share of the bonds, so a formally empty shell has one too.", "Energies are from the Fermi level, and states are counted down to −12 eV, or −17 for Ba 5p, Ga 4s and Ga 4p. A shell may have gaps between its marks, so its centre is a mean and needn't be a level. Weight in a distant band can pull a mark far out, and the centre too.", "Densities of states are of both spins, and are converged to about 5%, except beside narrow peaks and in dips. Those at the Fermi level are averaged over about 0.1 eV, so beside a steep edge they take in its tail.", "The rest of the states lies in shells that aren't named, such as most elements' outer s, or in no orbital, as between the atoms. Most metals' empty p shells aren't projected on, so their neighbours' counts and shares take in part of that weight.", "The empty d shell of Ba is projected on for the shares, and not for the counts.", "The d shell of Ba is wide enough to take in part of the neighbours' states, so its weight at the Fermi level can be too high.", "These states are calculated without spin–orbit coupling, which would split Au 5d and Ba 5p."], "values": {"filled_shells": {"Ba 5p": {"electrons_per_atom": 6.0, "centre_eV": -14.12, "lower_mark_eV": -14.2, "upper_mark_eV": -13.8}, "Au 5d": {"electrons_per_atom": 9.8, "centre_eV": -4.58, "lower_mark_eV": -5.9, "upper_mark_eV": -3.5}, "Ga 4s": {"electrons_per_atom": 1.4, "centre_eV": -6.87, "lower_mark_eV": -8.5, "upper_mark_eV": -1.5}, "Ga 4p": {"electrons_per_atom": 2.6, "centre_eV": -3.25, "lower_mark_eV": -6.2, "upper_mark_eV": -0.8}}, "states_at_the_fermi_level_per_eV_per_atom": 0.38, "mean_states_per_eV_per_atom_in_ranges_from_the_fermi_level": {"−1.5 to 0 eV": 0.22, "−0.3 to 0 eV": 0.3, "0 to 0.3 eV": 0.43, "0 to 1.5 eV": 0.56}, "shares_at_the_fermi_level_percent": {"Ba 5d": 31, "Ga 4p": 16, "Au 5d": 9, "Ga 4s": 4, "the rest": 39}, "states_at_the_fermi_level_per_eV_per_atom_of_its_element": {"Ba 5d": 0.48, "Au 5d": 0.058, "Ga 4s": 0.13, "Ga 4p": 0.5}}, "structure": {"cell": {"a": 6.622, "c": 9.877}, "sites": [["Ba", "4b", 0, 0.5, 0], ["Au", "2a", 0, 0, 0.0751], ["Au", "8c", 0.2313, 0.2313, 0.2547], ["Ga", "2a", 0, 0, 0.8169]], "relaxed_in": "r²SCAN", "starting_structure": "a calculated one from the Alexandria database"}, "ground_state": {"method": "r²SCAN", "program": "our DFT code", "energy_above_hull_meV_per_atom": 84, "magnetic_order": "none"}, "notes_on_the_results": {"notes": ["Within 1.5 eV of the Fermi level the density of states, per eV and atom and averaged over about 0.1 eV, is highest (0.89) at +1.25 eV. Within 1.5 eV of the Fermi level it is lowest (0.10) at −1.05 eV."]}, "run_times": {"this_property": ["Our DFT code, r²SCAN single point with density of states, 2 runs (8 atoms, 7×7×7 k-mesh, 13×13×13 k-mesh for the density of states): 39 to 42 s each on 16 vCPUs (AMD EPYC).", "Of these, the runs added for the analysis of the shells (methods run: r²SCAN) used 11 vCPU-minutes.", "Of these, the runs added for the analysis of the Fermi level (methods run: r²SCAN) used 10 vCPU-minutes.", "A calculation may also rest on runs that weren't added for it."]}}